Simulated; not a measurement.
{"formula": "FeSb2F12", "space_group": "P-1", "property": "relaxed structure and formation energy", "method": {"name": "r²SCAN+U+rVV10 (U = 2.5 eV on Fe)", "program": "dft", "known_error": "On oxides and halides with a U in our tests, it missed measured formation enthalpies by 0.03 eV per atom and volumes by 2% on average; but in 131 F-rich crystals, r²SCAN+rVV10, mostly without a U, made every volume smaller than the measured one, by 6% on average. Its competing phases and elements may have used any of our builds. Put on one zero, their energies agreed within 0.13 meV per atom in nine of ten, but about one magnetic run in fifty ended in another state."}, "notes": ["The values with spin–orbit coupling rest on a further run, with no atom moved and the spins started along c. All the others leave it out.", "The hull is built from a list of measured and predicted phases of these elements, in the same method. Most of those were relaxed by a learned potential and then loosely by DFT, which in a few left the potential's cell as it was.", "The energies of the metals with a U, and of O₂, F₂ and Cl₂, each have a shift that is fitted to measured formation enthalpies.", "In our tests on fluorides of Cr and Co, the method favoured the metal's higher valence by about 0.2 eV per metal atom, which bears on the energy above the hull.", "A label such as F1 counts that element's sites, in the structure's order.", "The formation energy is relative to Fe's fitted energy, rhombohedral Sb and F₂'s fitted energy.", "Our list of phases has no other structure of this formula, so none was compared.", "Its gap is called direct or indirect in the zone of the magnetic cell, which is twice as large as the crystal's primitive cell and folds its bands.", "In our tests on five chlorides and bromides, the gap in r²SCAN with a U was up to 1.5 eV too narrow. We have tested no fluoride, whose gap may be several eV too narrow.", "r²SCAN+U+rVV10 can choose the wrong magnetic order, or give one to a crystal that really has none."], "caution": "Some of these results are doubtful; see the notes after them.", "values": {"formation_energy_eV_per_atom": -2.5, "energy_above_hull_meV_per_atom": 0, "band_gap_eV": 2.25, "gap_is_direct": true, "least_direct_gap_eV": 2.25, "density_g_per_cm3": 4.48, "volume_Å3_per_atom": 13.02, "magnetic_order": "antiferromagnetic", "kind_of_order_is_decided_in_this_method": true, "net_moment_μB_per_formula_unit": 0.0, "formation_energy_with_spin_orbit_eV_per_atom": -2.494, "band_gap_with_spin_orbit_eV": 2.25, "dimensions_of_bonding": 2, "is_polar": false, "nearest_neighbours_Å": {"Sb–F": 1.85, "Fe–F": 2.05}, "neighbours": {"Fe": "6 F (2 at 2.05, 2 at 2.08 and 2 at 2.10 Å) [FeF₆ octahedron, angles 86 to 94°]", "Sb": "6 F at 1.85 to 1.96 Å [SbF₆ octahedron, angles 83 to 97°]", "F1, F5 and F6": "1 Sb at 1.85 to 1.86 Å", "F2, F3 and F4": "1 Sb at 1.93 to 1.96 Å and 1 Fe at 2.05 to 2.10 Å (Sb–F–Fe 134 to 142°)"}, "shortest_distances_of_other_pairs_Å": {"Fe–Sb": 3.72}, "lowest_mixture_of_other_formulas": [{"formula": "Sb7F29", "space_group": "P2_1/c", "share_of_atoms": 0.4, "formation_energy_eV_per_atom": -2.47, "structure_is_from": "the Materials Project"}, {"formula": "SbF5", "space_group": "I4/m", "share_of_atoms": 0.333, "formation_energy_eV_per_atom": -2.413, "structure_is_by_analogy": true}, {"formula": "FeF3", "space_group": "R-3c", "share_of_atoms": 0.267, "formation_energy_eV_per_atom": -2.635, "structure_is_from": "the Materials Project"}], "energy_above_that_mixture_meV_per_atom": -5}, "structure": {"cell": {"a": 4.954, "b": 5.42, "c": 8.497, "alpha": 74.9, "beta": 90.57, "gamma": 63.67}, "sites": [["Fe", "1a", 0, 0, 0], ["Sb", "2i", 0.2622, 0.5118, 0.7313], ["F", "2i", 0.0329, 0.2579, 0.4511], ["F", "2i", 0.0056, 0.728, 0.8706], ["F", "2i", 0.0637, 0.2715, 0.7947], ["F", "2i", 0.4665, 0.7392, 0.0618], ["F", "2i", 0.464, 0.7404, 0.3708], ["F", "2i", 0.4546, 0.7427, 0.7151]], "relaxed_in": "r²SCAN+U+rVV10 (U = 2.5 eV on Fe)", "before_relaxation": {"source": "a guess, made by putting other elements into another crystal's structure, and relaxing or resizing it with learned potentials", "space_group": "P-1", "cell": {"a": 5.096, "b": 5.466, "c": 8.758, "alpha": 74.54, "beta": 89.58, "gamma": 62.58}, "sites": [["Fe", "1a", 0, 0, 0], ["Sb", "2i", 0.276, 0.5026, 0.7416], ["F", "2i", 0.0165, 0.259, 0.4331], ["F", "2i", 0.0261, 0.7215, 0.8796], ["F", "2i", 0.0791, 0.2679, 0.8044], ["F", "2i", 0.4544, 0.7571, 0.0601], ["F", "2i", 0.455, 0.7505, 0.3597], ["F", "2i", 0.4729, 0.7215, 0.731]]}}, "notes_on_the_results": {"notes": ["DFT reaches this structure both by itself and after a learned potential has taken the relaxation's first steps. No distortion of lower symmetry was looked for, except any that an order of spins or orbitals brings, so the crystal may be unstable against one.", "Through its 6 F, Fe shares corners with 6 Sb. Through its 6 F, Sb shares corners with 3 Fe.", "The strongest bonds, judged by their lengths, form layers, and the shortest contact between those is F–F at 2.81 Å.", "Occupations of the d shells' natural orbitals, out of 1 for each spin, with U = 2.5 eV on Fe: Fe, majority 1.00 × 3, 0.99 × 2 and minority 0.99, 0.08, 0.06, 0.02 × 2.", "The electrons with a U may settle in several states, and this is the lowest that a search found in this cell."]}, "run_times": {"relaxation_and_ground_state": ["The learned potential PET-OMat, first guess at the structure, which DFT may not use (15 atoms): 9 s on 4 vCPUs (AMD EPYC).", "r²SCAN+U+rVV10 single point, 20 runs (spin-polarised): from 7 s (30 atoms, 16 k-points, light settings) to 20 s (30 atoms, 36 k-points, light settings) on 16 vCPUs (AMD EPYC), summing to 5.0 min.", "r²SCAN+U+rVV10 single point (15 atoms, 60 k-points, light settings): 10 s on 4 vCPUs (AMD EPYC).", "r²SCAN+U+rVV10 search for the lowest filling of the orbitals, 2 runs (15 atoms, 18 k-points, spin-polarised, light settings): 89 s to 5.0 min each on 4 vCPUs (AMD EPYC).", "r²SCAN+U+rVV10 search for the lowest filling of the orbitals (30 atoms, 12 k-points, spin-polarised, light settings): 42 s on 16 vCPUs (AMD EPYC).", "r²SCAN+U+rVV10 relaxation, 6 runs (spin-polarised): from 17 s (15 atoms, 60 k-points, 2 steps) to 59 s (30 atoms, 128 k-points, 2 steps) on 16 vCPUs (AMD EPYC), summing to 4.0 min.", "r²SCAN+U+rVV10 single point with band energies, 3 runs (30 atoms, spin-polarised): from 16 s (16 k-points, bands at 12 k-points) to 70 s (128 k-points, bands at 108 k-points) on 16 vCPUs (AMD EPYC), summing to 2.5 min.", "r²SCAN+U+rVV10+SOC single point with band energies (30 atoms, 16 k-points, bands at 12 k-points): 4.1 min on 16 vCPUs (AMD EPYC).", "Together these used 4.8 vCPU-hours."]}}